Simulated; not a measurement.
{"formula": "Fe2Rh5Al", "space_group": "Pbam", "property": "orbital make-up of the electronic states", "method": {"name": "r²SCAN, with Löwdin's projections of the states", "program": "our DFT code", "known_error": "In our tests on 61 crystals, our DFT code and VASP agreed within 0.05 eV on a centre and 1 point on a share nine times in ten, but another choice of orbitals often changes a share by 10 to 60% of itself, and typically moves a centre by 0.1 eV, or by 0.3 for an early metal's d and 0.7 for a metal's p."}, "notes": ["Our DFT code projects the states on free atoms' orbitals, made orthogonal by Löwdin's method, and our own script averages over energy, so counts and shares are approximate.", "A shell's centre is the mean energy of the middle 80% of its filled states, over all its element's atoms, and its marks are the means around their 10% and 90% points. Its count includes its share of the bonds, so a formally empty shell has one too.", "Energies are from the Fermi level, and states are counted down to −12 eV, or −17 for Al 3p. A shell may have gaps between its marks, so its centre is a mean and needn't be a level. Weight in a distant band can pull a mark far out, and the centre too.", "Densities of states are of both spins, and are converged to about 5%, except beside narrow peaks and in dips. Those at the Fermi level are averaged over about 0.1 eV, so beside a steep edge they take in its tail.", "The rest of the states lies in shells that aren't named, such as most elements' outer s, or in no orbital, as between the atoms. Most metals' empty p shells aren't projected on, so their neighbours' counts and shares take in part of that weight.", "The remaining notes are on the crystal's structure and ground state.", "r²SCAN puts the magnetic metals Cr, Fe and Co too low in energy beside many of their compounds, so one that has been made can seem unstable, most of all where that element is among its competing phases.", "r²SCAN can give a metal moments that are too large, or that the real one lacks, and can choose the wrong order."], "caution": "The crystal's structure or ground state is in some doubt; see the notes after the results.", "structure": {"cell": {"a": 5.223, "b": 10.157, "c": 4.071}, "sites": [["Fe", "4g", 0.1673, 0.134, 0], ["Rh", "2b", 0, 0, 0.5], ["Rh", "4g", 0.1772, 0.3878, 0], ["Rh", "4h", 0.1151, 0.7372, 0.5], ["Al", "2d", 0, 0.5, 0.5]], "relaxed_in": "r²SCAN", "starting_structure": "a calculated one from the Alexandria database"}, "values": {"filled_shells": {"Fe 3d": {"electrons_per_atom": 6.4, "centre_eV": -3.65, "lower_mark_eV": -5.4, "upper_mark_eV": -1.1}, "Rh 4d": {"electrons_per_atom": 8.4, "centre_eV": -2.67, "lower_mark_eV": -5.0, "upper_mark_eV": -0.7}, "Al 3p": {"electrons_per_atom": 2.2, "centre_eV": -3.83, "lower_mark_eV": -6.0, "upper_mark_eV": -1.0}}, "states_at_the_fermi_level_per_eV_per_atom": 0.58, "mean_states_per_eV_per_atom_in_ranges_from_the_fermi_level": {"−1.5 to 0 eV": 1.19, "−0.3 to 0 eV": 0.65, "0 to 0.3 eV": 0.45, "0 to 1.5 eV": 0.74}, "shares_at_the_fermi_level_percent": {"Rh 4d": 77, "Fe 3d": 11, "Al 3p": 3, "the rest": 8}, "states_at_the_fermi_level_per_eV_per_atom_of_its_element": {"Fe 3d": 0.27, "Rh 4d": 0.72, "Al 3p": 0.13}}, "ground_state": {"method": "r²SCAN", "program": "our DFT code", "energy_above_hull_meV_per_atom": 51, "magnetic_order": "ferromagnetic"}, "notes_on_the_results": {"notes": ["Within 1.5 eV of the Fermi level the density of states, per eV and atom and averaged over about 0.1 eV, is highest (1.70) at −0.65 eV. Within 1.5 eV of the Fermi level it is lowest (0.33) at +0.40 eV.", "The remaining notes are on the crystal's structure and ground state.", "The ground state leaves out spin–orbit coupling, which is strong on Rh, and can change or remove the moments, and with them the order and any gap."]}, "run_times": {"this_property": ["Our DFT code, r²SCAN single point with density of states (16 atoms, 252 k-points, 1,456-point k-mesh for the density of states, spin-polarised): 64 s on 16 vCPUs (AMD EPYC)."]}}